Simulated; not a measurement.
{"material": "amorphous SiO₂/largely crystalline HfO₂ with an oxide layer of 75% V and 25% Ta", "family": "dipole layers between amorphous silica and largely crystalline hafnia", "design": {"dopant": "Ta", "codopant": "V", "share": 75}, "added_cations_1e14_per_cm2": {"Ta": 1.81, "V": 5.44}, "method": "Learned potentials made this structure. NEP89 quenched the two films, and PET-MAD relaxed them, and then, with every mass set to 25 u, melted the middle of the stack at 5000 K, held it at 3200 K for 4.5 ps, cooled it to 1400 K in 9 ps and then to 100 K, and relaxed it. r²SCAN at 500 eV (PAW, Γ point, dipole correction) then relaxed it for up to 12 steps, towards 0.12 eV/Å. Atoms tagged 0 stayed where the potentials put them, and those tagged 2 moved as one body. The undoped stacks' and crystalline oxides' values were calculated beforehand in the DFT code, with the same PAW files. A threshold shift is the vacuum step of a blank, which is the same stack with a layer of HfO₂, less this stack's.", "check_against_measurements": "This method missed its check: for six elements, differences between mean shifts were 0.32 V off, where 0.25 was allowed and predicting no change gives 0.44. That supports a large change's direction, and not its size. The other quantities are unchecked. No measured shift was compared for V.", "limits": "There is no silicon channel, gate metal or fixed charge, and the layer was put at the interface by hand. The potentials have no explicit long-range electrostatics. PET-MAD's energies favour large dipoles more than r²SCAN's do, so it probably exaggerates differences between layers. The slab's free faces can set its gap. The melt's height is fixed by an assumed volume for each oxide, which the added thickness mostly repeats.", "note": "This is one small glass. Its step scatters from glass to glass by 0.6 to 1.2 V, depending on the layer, so only the mean of many is a prediction. A state's shares are as the DFT code divides it among the atoms, and another division would give other shares.", "zero_of_the_shifts": "The blank only adds HfO₂ to HfO₂, which should shift nothing, yet its vacuum step lies 0.26 ± 0.05 V from that of the stack with no layer, for an unknown cause. So the zero of these shifts is unsure by about that much, and those from the blank were mostly more negative than the measured ones.", "threshold_shift_of_all_cells_V": {"mean": -0.383, "standard_error": 0.068, "cells": 124, "mean_from_the_stack_with_no_layer": -0.123}, "r2SCAN": {"vacuum_step_hafnia_less_silica_eV": -0.556, "slab_gap_eV": 1.73, "highest_filled_state_shares": {"Si": 0.0, "O": 0.95, "Hf": 0.05, "V": 0.0, "Ta": 0.0}, "lowest_empty_state_shares": {"Si": 0.0, "O": 0.24, "Hf": 0.03, "V": 0.73, "Ta": 0.0}, "threshold_shift_V": -1.846, "largest_force_left_eV_per_angstrom": 0.108, "dopants": {"Ta": {"effective_coordination_number": 4.98, "oxygen_bond_angstrom": 1.924, "share_of_its_oxygens_on_Si": 0.3, "share_of_its_oxygens_on_Hf": 0.1}, "V": {"effective_coordination_number": 3.94, "oxygen_bond_angstrom": 1.719, "share_of_its_oxygens_on_Si": 0.17, "share_of_its_oxygens_on_Hf": 0.48}}, "Si_O_Si_bridges": 44, "oxygens_on_one_Si": 8, "O_O_bonds": 0}, "structure_from_the_learned_potentials": {"cell_angstrom": [10.5, 10.5, 30.0], "elements": "Si O O O O O Si Si Si O O Si O O O O Si O Si O O Si Si O O O Si O O Si O O Si Si O Si O Si O O Si Si Si O O O O O Si O O O O O O O O O Si O O O Si O Si O Si O O O Si O Hf Hf Hf O O O O O O O O O O O O Hf Hf Hf O O Hf Hf Hf O Hf Hf O Hf Hf O O O O O Hf O O O Hf Hf O Hf O O O Hf O Hf O O O O O O O O Hf O O O O O O Hf Hf Hf O Hf O O O O O O O O V O Ta O O O V O O O V V V O V O O O O O O Ta O O", "tags": "1110001011101001010110000001010001111000110010010101001010110110100101012222112221122111111211222121212111221111211122122111122222122121222111221111111111111111111111111111", "positions_angstrom": [[10.116, 6.49, 10.596], [9.098, 5.393, 9.921], [4.795, 9.692, 10.117], [1.648, 9.165, 5.674], [3.771, 7.743, 5.296], [7.476, 1.032, 5.936], [2.189, 2.612, 13.517], [8.667, 5.42, 8.35], [6.123, 6.772, 13.189], [1.471, 1.855, 12.258], [5.536, 3.574, 11.236], [5.131, 8.196, 6.083], [0.145, 10.124, 12.759], [7.151, 5.95, 8.23], [3.136, 3.356, 7.239], [8.034, 2.53, 19.058], [9.757, 3.975, 6.327], [6.6, 7.462, 11.796], [4.71, 3.02, 7.211], [3.679, 3.146, 13.089], [1.952, 4.57, 9.262], [0.182, 9.459, 6.29], [2.316, 7.725, 5.992], [6.136, 0.165, 7.959], [9.752, 8.157, 5.952], [8.655, 4.036, 7.516], [6.038, 0.501, 6.399], [2.32, 10.066, 11.227], [9.465, 2.635, 5.522], [1.835, 6.054, 9.997], [4.958, 1.707, 6.273], [1.26, 6.576, 5.573], [10.224, 6.617, 6.137], [3.878, 10.488, 11.213], [6.203, 7.137, 17.356], [5.291, 2.309, 10.269], [5.377, 7.906, 14.084], [5.891, 5.716, 7.241], [1.317, 1.88, 8.54], [0.708, 3.971, 7.044], [6.226, 10.275, 9.527], [5.03, 3.963, 12.722], [0.189, 0.71, 8.699], [9.818, 6.382, 7.709], [8.048, 9.578, 12.49], [0.458, 9.828, 7.865], [9.933, 0.17, 5.574], [6.482, 1.192, 10.308], [9.016, 1.282, 6.29], [2.047, 5.008, 16.546], [6.062, 6.858, 6.067], [0.055, 0.504, 10.299], [9.345, 1.273, 7.911], [4.539, 5.926, 8.132], [3.219, 6.953, 9.929], [2.402, 7.455, 7.602], [7.376, 9.197, 9.946], [9.585, 5.311, 5.399], [0.994, 0.42, 11.638], [0.902, 5.753, 11.387], [4.741, 8.423, 7.653], [3.946, 1.549, 10.773], [9.275, 9.801, 13.534], [5.104, 2.772, 8.755], [7.796, 8.458, 11.339], [5.697, 9.625, 5.576], [1.774, 3.389, 8.11], [0.672, 7.125, 9.53], [5.662, 4.224, 6.641], [5.054, 5.591, 12.862], [3.788, 7.325, 8.409], [4.492, 10.275, 12.705], [4.312, 4.561, 24.264], [7.812, 9.813, 24.283], [6.062, 1.896, 23.168], [7.812, 0.781, 22.89], [4.125, 6.585, 18.972], [5.833, 9.138, 19.237], [6.063, 8.519, 24.652], [4.313, 3.308, 22.68], [7.815, 8.562, 22.697], [5.965, 7.498, 21.088], [3.086, 9.631, 15.061], [6.06, 5.708, 24.697], [6.058, 0.462, 24.704], [9.461, 0.969, 17.149], [4.341, 1.357, 19.479], [2.346, 0.629, 19.511], [7.645, 8.577, 20.538], [4.167, 8.254, 20.385], [8.734, 6.725, 16.523], [4.312, 0.78, 22.882], [1.038, 1.472, 16.644], [9.453, 6.177, 19.334], [4.311, 9.815, 24.28], [0.811, 0.782, 22.883], [0.812, 4.562, 24.27], [9.347, 1.087, 19.311], [4.314, 8.56, 22.696], [4.364, 3.191, 20.561], [7.81, 4.56, 24.268], [5.759, 4.687, 20.415], [2.562, 0.465, 24.7], [2.966, 1.278, 17.447], [2.46, 7.506, 16.857], [2.538, 7.207, 21.029], [2.563, 7.151, 23.177], [9.558, 3.269, 24.643], [2.629, 4.442, 19.94], [0.413, 4.802, 18.731], [2.174, 5.876, 18.478], [0.965, 8.512, 20.627], [9.565, 8.521, 24.653], [5.786, 5.428, 18.454], [9.578, 7.53, 21.038], [2.727, 9.728, 20.92], [7.812, 6.036, 22.884], [9.561, 1.899, 23.172], [0.479, 10.179, 19.677], [9.563, 7.152, 23.178], [2.564, 5.709, 24.698], [7.706, 5.179, 18.964], [9.78, 2.124, 21.005], [2.431, 2.107, 20.997], [1.231, 9.958, 16.81], [2.563, 3.269, 24.635], [0.807, 3.309, 22.686], [9.563, 0.464, 24.704], [2.562, 1.898, 23.166], [7.811, 3.309, 22.683], [7.582, 9.489, 16.809], [9.562, 5.709, 24.698], [0.813, 6.034, 22.884], [8.263, 7.765, 18.913], [0.812, 8.559, 22.696], [7.634, 3.679, 20.553], [0.812, 9.816, 24.279], [6.062, 7.151, 23.176], [6.06, 3.267, 24.637], [0.744, 3.54, 20.388], [0.795, 7.261, 19.018], [0.856, 2.065, 18.766], [4.313, 6.034, 22.879], [2.562, 8.521, 24.65], [4.718, 2.55, 15.954], [6.246, 0.325, 14.901], [9.412, 8.457, 14.447], [4.802, 3.533, 18.386], [8.916, 6.843, 14.958], [0.067, 3.284, 16.038], [4.841, 9.658, 14.475], [6.111, 1.07, 17.509], [8.917, 0.511, 14.548], [4.855, 9.239, 16.584], [2.749, 9.104, 16.853], [1.508, 4.066, 13.873], [7.532, 2.669, 16.0], [6.168, 3.528, 13.79], [6.064, 3.446, 15.533], [4.676, 1.864, 17.804], [0.873, 4.582, 15.392], [3.167, 9.309, 18.591], [6.202, 8.76, 17.591], [10.304, 5.82, 14.725], [9.189, 7.619, 11.28], [7.458, 6.336, 14.035], [1.964, 1.742, 14.859], [6.109, 2.285, 21.12], [5.933, 4.862, 16.402], [7.828, 0.759, 16.091], [9.507, 4.732, 20.807], [8.146, 10.388, 20.217]]}, "structure_after_r2SCAN": {"cell_angstrom": [10.5, 10.5, 30.0], "elements": "Si O O O O O Si Si Si O O Si O O O O Si O Si O O Si Si O O O Si O O Si O O Si Si O Si O Si O O Si Si Si O O O O O Si O O O O O O O O O Si O O O Si O Si O Si O O O Si O Hf Hf Hf O O O O O O O O O O O O Hf Hf Hf O O Hf Hf Hf O Hf Hf O Hf Hf O O O O O Hf O O O Hf Hf O Hf O O O Hf O Hf O O O O O O O O Hf O O O O O O Hf Hf Hf O Hf O O O O O O O O V O Ta O O O V O O O V V V O V O O O O O O Ta O O", "tags": "1110001011101001010110000001010001111000110010010101001010110110100101012222112221122111111211222121212111221111211122122111122222122121222111221111111111111111111111111111", "positions_angstrom": [[10.112, 6.465, 10.596], [9.107, 5.364, 9.912], [4.74, 9.638, 10.062], [1.648, 9.165, 5.674], [3.771, 7.743, 5.296], [7.476, 1.032, 5.936], [2.116, 2.576, 13.479], [8.667, 5.42, 8.35], [6.055, 6.724, 13.133], [1.426, 1.79, 12.223], [5.478, 3.522, 11.218], [5.131, 8.196, 6.083], [0.09, 10.047, 12.72], [7.151, 5.95, 8.23], [3.136, 3.356, 7.239], [7.858, 2.504, 18.941], [9.757, 3.975, 6.327], [6.568, 7.39, 11.74], [4.71, 3.02, 7.211], [3.601, 3.121, 13.047], [1.95, 4.566, 9.262], [0.182, 9.459, 6.29], [2.316, 7.725, 5.992], [6.136, 0.165, 7.959], [9.752, 8.157, 5.952], [8.655, 4.036, 7.516], [6.038, 0.501, 6.399], [2.254, 10.008, 11.156], [9.465, 2.635, 5.522], [1.832, 6.048, 9.995], [4.958, 1.707, 6.273], [1.26, 6.576, 5.573], [10.224, 6.617, 6.137], [3.811, 10.439, 11.15], [6.024, 7.101, 17.263], [5.246, 2.26, 10.254], [5.311, 7.872, 14.003], [5.891, 5.716, 7.241], [1.317, 1.88, 8.54], [0.708, 3.971, 7.044], [6.186, 10.229, 9.512], [4.959, 3.924, 12.69], [0.189, 0.71, 8.699], [9.818, 6.382, 7.709], [7.99, 9.542, 12.424], [0.458, 9.828, 7.865], [9.933, 0.17, 5.574], [6.423, 1.13, 10.324], [9.016, 1.282, 6.29], [1.922, 4.964, 16.492], [6.062, 6.858, 6.067], [0.004, 0.496, 10.285], [9.345, 1.273, 7.911], [4.539, 5.926, 8.132], [3.213, 6.947, 9.928], [2.402, 7.455, 7.602], [7.33, 9.136, 9.902], [9.585, 5.311, 5.399], [0.941, 0.36, 11.616], [0.9, 5.738, 11.377], [4.741, 8.423, 7.653], [3.884, 1.498, 10.703], [9.204, 9.752, 13.482], [5.104, 2.772, 8.755], [7.754, 8.402, 11.296], [5.697, 9.625, 5.576], [1.774, 3.389, 8.11], [0.663, 7.113, 9.528], [5.662, 4.224, 6.641], [4.979, 5.551, 12.807], [3.788, 7.325, 8.409], [4.417, 10.224, 12.634], [4.111, 4.56, 24.16], [7.611, 9.812, 24.178], [5.861, 1.895, 23.063], [7.611, 0.78, 22.786], [3.94, 6.561, 18.87], [5.636, 9.129, 19.138], [5.863, 8.518, 24.547], [4.112, 3.307, 22.575], [7.615, 8.562, 22.592], [5.77, 7.483, 20.977], [2.97, 9.596, 14.953], [5.859, 5.707, 24.592], [5.858, 0.461, 24.599], [9.329, 0.929, 17.069], [4.173, 1.32, 19.411], [2.177, 0.612, 19.431], [7.457, 8.567, 20.449], [3.977, 8.227, 20.279], [8.639, 6.689, 16.496], [4.111, 0.779, 22.778], [0.888, 1.443, 16.577], [9.252, 6.163, 19.211], [4.111, 9.814, 24.175], [0.611, 0.781, 22.778], [0.611, 4.561, 24.165], [9.177, 1.073, 19.211], [4.113, 8.559, 22.591], [4.182, 3.173, 20.471], [7.61, 4.56, 24.163], [5.571, 4.671, 20.318], [2.361, 0.464, 24.596], [2.815, 1.242, 17.366], [2.292, 7.492, 16.736], [2.334, 7.19, 20.903], [2.363, 7.15, 23.072], [9.358, 3.268, 24.538], [2.435, 4.436, 19.855], [0.226, 4.796, 18.621], [1.986, 5.882, 18.416], [0.758, 8.5, 20.523], [9.364, 8.52, 24.548], [5.601, 5.397, 18.371], [9.369, 7.533, 20.92], [2.538, 9.702, 20.809], [7.612, 6.035, 22.78], [9.36, 1.898, 23.067], [0.309, 10.178, 19.581], [9.363, 7.151, 23.073], [2.363, 5.708, 24.593], [7.522, 5.14, 18.852], [9.577, 2.129, 20.897], [2.24, 2.102, 20.896], [1.074, 9.934, 16.683], [2.362, 3.268, 24.53], [0.606, 3.308, 22.581], [9.362, 0.463, 24.6], [2.361, 1.897, 23.061], [7.611, 3.308, 22.578], [7.46, 9.465, 16.747], [9.361, 5.708, 24.593], [0.613, 6.033, 22.779], [8.015, 7.744, 18.81], [0.612, 8.558, 22.591], [7.461, 3.649, 20.44], [0.611, 9.815, 24.174], [5.862, 7.15, 23.071], [5.86, 3.266, 24.532], [0.556, 3.54, 20.292], [0.594, 7.265, 18.904], [0.693, 2.054, 18.663], [4.112, 6.033, 22.774], [2.361, 8.52, 24.545], [4.593, 2.504, 15.874], [6.158, 0.282, 14.812], [9.291, 8.401, 14.391], [4.642, 3.491, 18.289], [8.808, 6.798, 14.926], [-0.062, 3.251, 15.932], [4.744, 9.612, 14.412], [5.952, 1.016, 17.438], [8.845, 0.476, 14.476], [4.742, 9.215, 16.497], [2.603, 9.088, 16.745], [1.406, 4.02, 13.806], [7.413, 2.613, 15.968], [6.097, 3.479, 13.748], [5.952, 3.392, 15.488], [4.523, 1.81, 17.738], [0.764, 4.549, 15.321], [3.012, 9.285, 18.477], [6.081, 8.718, 17.526], [10.189, 5.784, 14.657], [9.16, 7.582, 11.258], [7.367, 6.269, 14.002], [1.88, 1.721, 14.817], [5.923, 2.272, 21.009], [5.796, 4.821, 16.327], [7.715, 0.711, 15.997], [9.324, 4.737, 20.698], [7.97, 10.364, 20.082]]}, "run_times": ["melt and quench of 2 cells with the learned potential PET-MAD, 64 runs (172 atoms): 4,335 to 5,712 s each on 4 vCPUs (AMD EPYC).", "r²SCAN relaxation, 128 runs (172 atoms): 114 to 1,247 s each on 16 vCPUs (AMD EPYC, Intel Xeon).", "HSE06 single point, 4 runs (172 atoms): 740 to 2,369 s each on 16 vCPUs (AMD EPYC, Intel Xeon)."]}